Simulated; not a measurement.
{"material": "amorphous Al₄₂P₂₆Si₂₃Ti₉ oxide", "family": "silicate glasses and oxynitrides", "design": {"base": "Al", "second": "P", "second_percent": 26, "third": "Ti", "third_percent": 9, "fourth": "Si", "fourth_percent": 23, "nitrogen": 0}, "nominal_atomic_percent": {"Al": 14.38, "O": 65.75, "P": 8.9, "Si": 7.88, "Ti": 3.08}, "method": "One cell of this glass, which learned potentials quenched from the melt and DFT then relaxed. One cell's values scatter about the glass's. Springs kept the hot anions from pairing. So fast a quench leaves more disorder than a real glass has, and the composition may really crystallise or unmix. VASP then calculated the cells in r²SCAN+rVV10 at one k-point, without spin. A cell counts as relaxed if no force is over 0.15 eV/Å. A learned potential proposes how the ions follow a strain or a field, and directions in which it slides are pinned. That can leave one cell's modulus a fifth too high. The moduli are Voigt's averages, an upper bound. Neighbours are counted within 1.32 times the cation's usual distance to its three nearest anions, and their means are over the cations. The mean bond length averages each kind of bond's median. The formation energy is from the elements' crystals and molecules, whose runs had their own cutoff and k-meshes, with no correction. The electrons' responses are plain r²SCAN's. The spectrum is of independent electrons on a finer mesh, with the empty bands raised by HSE06's shift. Tauc's line is fitted where α is 30,000 to 100,000 per cm, and no gap is given where it ends well below the cells' lowest transitions. The index is at 633 nm, from ε∞ in a finite field, with that spectrum's dispersion.", "check_against_measurements": {"summary": "Against measurements on dense films and bulk glasses of oxides and oxynitrides, this method's mean error, and its root-mean-square error in a change, were: density 1% low and 5% (45 cases); Young's modulus 18% low and 21% (29 cases); index 1% high and 3% (34 cases); dielectric constant κ 3% low and 37% (76 cases); Tauc gap 13% low and 23% (31 cases, and 1 with no value). Over amorphous materials of all sorts, they were 1% high and 2% for 50 bond lengths, and 1% high and 13% for 53 coordination numbers. No formation energy or thermal conductivity was compared.", "properties": {"density": {"bar": "met", "least_change_taken_as_resolved": "12%"}, "Young's modulus": {"bar": "missed, with an error in a change of 21% (23% among films), against a bar of 11% and 64% for predicting no change", "least_change_taken_as_resolved": "26%"}, "refractive index": {"bar": "missed, with an error in a change of 4.1% among films, against a bar of 3.5% and 19% for predicting no change", "least_change_taken_as_resolved": "7%"}, "dielectric constant κ": {"bar": "missed, with an error in a change of 37% (45% among films), against a bar of 15% and 90% for predicting no change", "least_change_taken_as_resolved": "57%"}, "Tauc gap": {"bar": "missed, with an error in a change of 23%, against a bar of 9% and 39% for predicting no change", "least_change_taken_as_resolved": "26%"}, "mean bond length": {"bar": "missed, with an error in a change of 2.7% among films, against a bar of 2% and 22% for predicting no change", "least_change_taken_as_resolved": "4%"}, "mean coordination number": {"bar": "missed, with an error in a change of 13% (15% among films), against a bar of 10% and 69% for predicting no change", "least_change_taken_as_resolved": "17%"}}}, "atoms_in_the_cell": {"Al": 15, "O": 67, "P": 9, "Si": 8, "Ti": 3}, "density_g_per_cm3": 2.446, "youngs_modulus_gpa": 66.857, "mean_coordination": 4.171, "mean_bond_length_angstrom": 1.695, "formation_energy_ev_per_atom": -2.929, "static_dielectric_constant": 4.913, "refractive_index": 1.54, "tauc_gap_ev": 5.129, "bulk_modulus_gpa": 43.634, "shear_modulus_gpa": 26.858, "electronic_dielectric_constant": 2.335, "hse06_gap_between_levels_at_gamma_ev": 5.109, "failures": [], "structure_from_the_learned_potential": {"cubic_cell_side_angstrom": 11.255, "positions_angstrom": {"Al": [[10.219, 7.499, 10.617], [0.344, 10.99, 7.658], [2.911, 6.692, 8.64], [3.2, 4.15, 1.519], [4.506, 5.864, 3.661], [4.649, 2.852, 3.897], [5.005, 11.185, 9.012], [10.438, 2.642, 2.82], [4.585, 2.969, 7.335], [6.376, 3.416, 10.193], [7.383, 2.739, 1.897], [6.81, 8.163, 8.068], [7.055, 0.544, 0.262], [7.617, 10.891, 8.666], [5.105, 0.787, 5.911]], "O": [[10.039, 3.099, 9.829], [5.073, 5.574, 5.251], [10.878, 0.984, 3.184], [9.211, 5.968, 10.527], [6.54, 0.368, 9.829], [9.284, 8.669, 0.261], [5.328, 7.495, 0.701], [8.974, 9.899, 9.08], [10.836, 10.025, 4.303], [7.174, 3.112, 8.685], [6.379, 5.303, 10.617], [4.718, 2.519, 5.598], [1.371, 10.569, 9.001], [3.811, 9.887, 8.94], [10.717, 2.864, 1.129], [8.247, 3.963, 0.872], [2.034, 8.192, 8.749], [8.73, 2.678, 3.167], [5.991, 6.977, 7.094], [10.92, 1.241, 8.29], [5.974, 6.276, 2.799], [4.641, 3.19, 9.763], [4.298, 10.395, 2.963], [5.295, 4.599, 7.489], [6.25, 0.379, 4.626], [7.432, 2.638, 5.93], [9.464, 3.086, 7.405], [5.913, 10.537, 0.86], [2.186, 2.768, 9.915], [7.626, 6.85, 1.07], [3.77, 11.096, 5.306], [1.613, 8.565, 4.755], [7.22, 0.829, 2.242], [5.008, 1.145, 7.635], [8.9, 0.325, 4.543], [3.624, 1.502, 3.365], [10.531, 9.661, 7.205], [0.002, 4.071, 3.499], [3.485, 2.599, 0.731], [8.423, 8.27, 7.281], [3.876, 0.87, 10.188], [9.353, 10.308, 2.406], [6.659, 8.662, 2.589], [6.274, 9.857, 8.103], [8.129, 0.843, 7.586], [0.544, 7.602, 0.016], [2.038, 5.297, 9.124], [6.573, 2.313, 0.313], [7.196, 7.529, 9.671], [6.285, 2.918, 3.307], [2.39, 9.422, 10.947], [1.956, 10.923, 3.672], [4.039, 5.245, 0.535], [1.619, 4.777, 1.726], [10.325, 7.829, 8.896], [0.049, 10.201, 0.656], [3.56, 6.407, 7.03], [3.284, 7.01, 3.421], [8.764, 0.072, 0.123], [3.921, 4.255, 3.136], [4.33, 6.845, 9.629], [0.453, 3.598, 8.059], [2.906, 3.266, 7.473], [1.219, 10.967, 6.175], [10.532, 5.49, 1.521], [1.667, 8.645, 2.127], [0.697, 6.474, 3.353]], "P": [[6.394, 7.371, 1.84], [3.563, 2.304, 10.487], [10.533, 2.7, 8.453], [9.57, 8.876, 8.09], [0.391, 5.196, 2.521], [2.41, 9.528, 9.383], [4.977, 5.899, 6.739], [9.97, 11.08, 3.59], [3.433, 0.057, 3.825]], "Si": [[9.657, 10.146, 0.736], [1.122, 10.106, 4.858], [4.901, 6.233, 10.944], [1.971, 3.804, 8.618], [1.116, 8.955, 0.643], [7.669, 6.44, 10.712], [7.956, 2.413, 7.461], [1.854, 7.676, 3.404]], "Ti": [[6.145, 10.551, 2.55], [9.865, 4.115, 0.251], [7.543, 1.715, 4.362]]}}, "structure_relaxed_by_dft": {"cubic_cell_side_angstrom": 11.296, "positions_angstrom": {"Al": [[10.243, 7.523, 10.669], [0.341, 11.016, 7.695], [2.923, 6.707, 8.676], [3.245, 4.162, 1.543], [4.522, 5.898, 3.689], [4.686, 2.871, 3.933], [5.011, 11.236, 9.059], [10.472, 2.654, 2.815], [4.607, 2.987, 7.377], [6.406, 3.424, 10.212], [7.416, 2.746, 1.9], [6.823, 8.195, 8.117], [7.076, 0.552, 0.257], [7.619, 10.933, 8.7], [5.13, 0.8, 5.957]], "O": [[10.044, 3.078, 9.867], [5.091, 5.631, 5.284], [10.917, 0.998, 3.18], [9.236, 5.991, 10.571], [6.553, 0.377, 9.868], [9.308, 8.695, 0.273], [5.355, 7.509, 0.682], [8.976, 9.948, 9.128], [10.886, 10.092, 4.305], [7.187, 3.124, 8.692], [6.406, 5.307, 10.648], [4.757, 2.539, 5.639], [1.377, 10.585, 9.025], [3.818, 9.942, 8.994], [10.749, 2.875, 1.12], [8.287, 3.995, 0.907], [2.066, 8.217, 8.793], [8.762, 2.649, 3.152], [5.998, 7.01, 7.148], [10.957, 1.224, 8.336], [5.974, 6.337, 2.812], [4.671, 3.202, 9.806], [4.316, 10.462, 2.984], [5.299, 4.628, 7.517], [6.279, 0.412, 4.675], [7.485, 2.649, 5.942], [9.512, 3.061, 7.446], [5.894, 10.589, 0.823], [2.217, 2.787, 9.974], [7.638, 6.853, 1.071], [3.795, 11.161, 5.334], [1.61, 8.6, 4.739], [7.221, 0.815, 2.227], [5.026, 1.161, 7.682], [8.927, 0.318, 4.522], [3.65, 1.526, 3.407], [10.546, 9.703, 7.264], [11.281, 4.096, 3.477], [3.532, 2.618, 0.74], [8.438, 8.314, 7.336], [3.896, 0.888, 10.234], [9.414, 10.356, 2.402], [6.686, 8.708, 2.53], [6.282, 9.89, 8.152], [8.137, 0.843, 7.618], [0.538, 7.633, 0.006], [2.045, 5.308, 9.145], [6.632, 2.332, 0.298], [7.213, 7.548, 9.714], [6.314, 2.907, 3.313], [2.392, 9.455, 10.98], [1.982, 10.983, 3.702], [4.072, 5.254, 0.544], [1.655, 4.759, 1.748], [10.331, 7.88, 8.952], [0.04, 10.233, 0.632], [3.575, 6.435, 7.065], [3.294, 7.037, 3.419], [8.781, 0.064, 0.129], [3.969, 4.277, 3.161], [4.343, 6.846, 9.664], [0.454, 3.574, 8.14], [2.924, 3.257, 7.522], [1.213, 10.984, 6.205], [10.62, 5.5, 1.473], [1.667, 8.687, 2.118], [0.715, 6.493, 3.315]], "P": [[6.41, 7.396, 1.83], [3.595, 2.321, 10.539], [10.567, 2.68, 8.504], [9.58, 8.925, 8.146], [0.412, 5.205, 2.499], [2.422, 9.558, 9.421], [4.993, 5.933, 6.776], [10.016, 11.132, 3.583], [3.459, 0.08, 3.855]], "Si": [[9.688, 10.181, 0.732], [1.131, 10.146, 4.868], [4.924, 6.236, 10.978], [1.983, 3.803, 8.663], [1.112, 8.988, 0.631], [7.691, 6.454, 10.749], [7.986, 2.418, 7.48], [1.861, 7.708, 3.389]], "Ti": [[6.148, 10.586, 2.507], [9.893, 4.122, 0.243], [7.574, 1.712, 4.378]]}}, "run_times": ["melt and quench on the learned potential PET-MAD-S 1.6 (with VASP's single points, to correct its pressure), 6 runs (97 to 102 atoms): 6,925 to 13,393 s each on 4 vCPUs (AMD EPYC).", "r²SCAN+rVV10 relaxation in VASP, 6 runs (97 to 102 atoms): 219 to 896 s each on 16 vCPUs (AMD EPYC, Intel Xeon).", "r²SCAN response to a field in VASP, 4 runs (97 to 102 atoms): 1,558 to 2,461 s each on 16 vCPUs (AMD EPYC).", "r²SCAN+rVV10 force constants in VASP, 4 runs (97 to 102 atoms): 717 to 1,235 s each on 16 vCPUs (AMD EPYC).", "r²SCAN+rVV10 elastic constants in VASP, with no result: 1,536 s on 16 vCPUs (AMD EPYC).", "HSE06 levels in VASP, 4 runs (97 to 102 atoms): 149 to 427 s each on 16 vCPUs (AMD EPYC).", "r²SCAN optical spectrum in VASP, 4 runs (97 to 102 atoms): 463 to 826 s each on 16 vCPUs (AMD EPYC).", "r²SCAN response to a field in VASP (again, by damped steps, as the Born charges had missed their sum rule), 3 runs (97 to 102 atoms): 1,203 to 2,572 s each on 16 vCPUs (AMD EPYC, Intel Xeon).", "r²SCAN+rVV10 elastic constants in VASP, 5 runs (97 to 102 atoms): 940 to 2,083 s each on 16 vCPUs (AMD EPYC, Intel Xeon)."]}